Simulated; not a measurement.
{"material": "amorphous SiO₂/largely crystalline HfO₂ with an oxide layer of 75% Y and 25% Lu", "family": "dipole layers between amorphous silica and largely crystalline hafnia", "design": {"dopant": "Y", "codopant": "Lu", "share": 25}, "added_cations_1e14_per_cm2": {"Lu": 1.81, "Y": 5.44}, "method": "Learned potentials made this structure. NEP89 quenched the two films, and PET-MAD relaxed them, and then, with every mass set to 25 u, melted the middle of the stack at 5000 K, held it at 3200 K for 4.5 ps, cooled it to 1400 K in 9 ps and then to 100 K, and relaxed it. r²SCAN at 500 eV (PAW, Γ point, dipole correction) then relaxed it for up to 12 steps, towards 0.12 eV/Å. Atoms tagged 0 stayed where the potentials put them, and those tagged 2 moved as one body. The undoped stacks' and crystalline oxides' values were calculated beforehand in the DFT code, with the same PAW files. A threshold shift is the vacuum step of a blank, which is the same stack with a layer of HfO₂, less this stack's.", "check_against_measurements": "This method missed its check: for six elements, differences between mean shifts were 0.32 V off, where 0.25 was allowed and predicting no change gives 0.44. That supports a large change's direction, and not its size. The other quantities are unchecked. No measured shift was compared for Lu. Measured with Y alone, in other stacks: −0.14 V for 0.1 nm of its oxide, and −0.22 V for 0.7 nm (Zheng et al., IEEE Transactions on Electron Devices, 2022).", "limits": "There is no silicon channel, gate metal or fixed charge, and the layer was put at the interface by hand. The potentials have no explicit long-range electrostatics. PET-MAD's energies favour large dipoles more than r²SCAN's do, so it probably exaggerates differences between layers. The slab's free faces can set its gap. The melt's height is fixed by an assumed volume for each oxide, which the added thickness mostly repeats.", "note": "This is one small glass. Its step scatters from glass to glass by 0.6 to 1.2 V, depending on the layer, so only the mean of many is a prediction. A state's shares are as the DFT code divides it among the atoms, and another division would give other shares.", "zero_of_the_shifts": "The blank only adds HfO₂ to HfO₂, which should shift nothing, yet its vacuum step lies 0.26 ± 0.05 V from that of the stack with no layer, for an unknown cause. So the zero of these shifts is unsure by about that much, and those from the blank were mostly more negative than the measured ones.", "threshold_shift_of_all_cells_V": {"mean": -0.288, "standard_error": 0.077, "cells": 128, "mean_from_the_stack_with_no_layer": -0.024}, "r2SCAN": {"vacuum_step_hafnia_less_silica_eV": -0.657, "slab_gap_eV": 4.458, "highest_filled_state_shares": {"O": 0.95, "Si": 0.02, "Hf": 0.02, "Lu": 0.0, "Y": 0.01}, "lowest_empty_state_shares": {"O": 0.4, "Si": 0.0, "Hf": 0.59, "Lu": 0.0, "Y": 0.0}, "threshold_shift_V": -1.046, "largest_force_left_eV_per_angstrom": 1.086, "dopants": {"Lu": {"effective_coordination_number": 5.51, "oxygen_bond_angstrom": 2.289, "share_of_its_oxygens_on_Si": 0.55, "share_of_its_oxygens_on_Hf": 0.45}, "Y": {"effective_coordination_number": 5.06, "oxygen_bond_angstrom": 2.263, "share_of_its_oxygens_on_Si": 0.58, "share_of_its_oxygens_on_Hf": 0.46}}, "Si_O_Si_bridges": 40, "oxygens_on_one_Si": 16, "O_O_bonds": 0}, "structure_from_the_learned_potentials": {"cell_angstrom": [10.5, 10.5, 29.0], "elements": "O O O O O Si Si Si Si O Si Si O O O O O O O O Si Si O O Si Si O O O O Si O O Si Si O O Si O O Si Si Si Si O Si O O O O O O Si Si O O O Si O O O O O Si O O O O O Si O O Hf O Hf Hf Hf Hf O O O O O O O O O O O Hf O O O O O O O O O O O O O O Hf Hf Hf O O O O O Hf Hf Hf O O O O O Hf Hf Hf Hf Hf Hf O Hf O Hf Hf O O O O O Hf Hf O O Hf O O O O O O O Lu Lu Y Y Y O O Y Y O Y O O O O O", "tags": "01101001111001001110010101100011110000111111101110000111000000000011100122111121112121122122212112121221121221212121121212212222112211112122211211111111111111111111", "positions_angstrom": [[1.5, 6.109, 8.709], [0.87, 7.715, 15.202], [9.017, 9.035, 14.527], [9.453, 1.032, 5.382], [0.075, 7.918, 12.574], [4.208, 8.184, 6.387], [9.647, 2.476, 6.177], [9.575, 6.782, 11.89], [5.234, 10.067, 15.117], [3.946, 9.287, 10.792], [7.482, 4.119, 9.67], [3.072, 6.487, 8.576], [7.533, 4.379, 8.078], [9.941, 5.483, 12.842], [8.498, 3.562, 5.764], [2.8, 2.696, 7.701], [2.24, 1.53, 10.04], [2.172, 3.806, 11.797], [5.478, 7.188, 11.851], [9.347, 2.106, 7.74], [7.524, 4.675, 6.492], [0.043, 8.673, 14.18], [7.769, 8.031, 7.821], [2.371, 1.191, 12.592], [6.704, 9.218, 7.851], [0.346, 7.225, 9.084], [8.942, 3.524, 10.133], [3.265, 4.152, 5.617], [8.193, 6.123, 6.108], [9.105, 8.671, 5.581], [1.83, 2.269, 11.525], [5.683, 2.814, 12.587], [9.216, 0.763, 9.885], [6.456, 2.052, 11.404], [9.963, 10.041, 5.894], [0.976, 9.902, 5.374], [5.645, 8.907, 6.666], [2.952, 1.328, 8.566], [5.801, 0.609, 11.097], [0.136, 0.306, 16.043], [6.805, 6.236, 11.961], [4.078, 7.657, 11.245], [9.249, 2.097, 10.851], [5.798, 2.42, 14.165], [9.994, 6.523, 10.332], [2.338, 2.895, 6.145], [8.014, 1.864, 11.891], [3.728, 6.66, 10.04], [7.009, 5.387, 10.56], [3.351, 7.867, 7.74], [0.69, 3.065, 6.012], [9.98, 10.101, 7.516], [4.397, 5.188, 6.255], [5.034, 10.258, 9.983], [5.949, 9.144, 9.281], [6.911, 5.381, 13.3], [5.934, 4.643, 6.052], [2.359, 10.478, 5.989], [3.961, 5.355, 7.824], [3.424, 9.337, 5.567], [2.252, 0.192, 7.621], [2.692, 1.472, 5.395], [4.458, 0.77, 8.83], [8.807, 7.499, 6.714], [10.143, 7.243, 7.577], [4.354, 6.725, 5.64], [0.948, 8.557, 9.758], [0.175, 2.086, 11.572], [6.433, 2.91, 10.025], [9.003, 0.622, 8.297], [7.481, 0.161, 7.868], [2.823, 7.624, 12.269], [3.922, 4.879, 23.197], [5.072, 3.128, 23.622], [8.187, 8.403, 19.401], [8.054, 4.988, 19.532], [3.39, 4.402, 15.908], [0.284, 10.161, 18.098], [10.322, 3.138, 23.626], [9.246, 8.762, 17.509], [1.286, 4.971, 17.773], [4.476, 1.358, 18.008], [2.63, 3.136, 23.573], [9.196, 6.596, 19.092], [5.393, 4.88, 21.808], [4.011, 10.048, 19.714], [4.58, 6.218, 16.375], [5.392, 8.381, 21.805], [10.319, 10.137, 23.621], [5.489, 10.094, 18.287], [7.877, 10.135, 23.571], [7.919, 8.385, 21.614], [5.393, 1.383, 21.803], [9.624, 3.281, 16.096], [2.627, 10.133, 23.568], [1.704, 1.306, 17.906], [9.662, 1.41, 18.005], [2.671, 1.388, 21.613], [7.064, 1.628, 17.976], [2.67, 8.387, 21.609], [3.905, 4.28, 17.868], [5.069, 10.132, 23.618], [5.067, 6.63, 23.62], [5.519, 0.801, 14.109], [5.418, 6.604, 18.175], [1.258, 10.138, 22.095], [2.943, 1.35, 19.514], [7.92, 4.884, 21.616], [10.318, 6.634, 23.622], [2.689, 5.783, 14.655], [7.875, 6.638, 23.571], [6.744, 8.188, 17.908], [6.511, 3.132, 22.096], [8.342, 1.556, 19.519], [1.261, 3.138, 22.097], [6.386, 10.275, 16.288], [3.967, 6.521, 19.491], [7.922, 1.387, 21.615], [4.231, 8.452, 17.769], [7.879, 3.135, 23.573], [5.48, 3.06, 18.53], [3.92, 8.381, 23.194], [9.17, 8.384, 23.199], [2.602, 4.867, 19.477], [6.507, 6.631, 22.097], [9.173, 4.884, 23.2], [2.626, 6.636, 23.564], [3.925, 1.381, 23.197], [6.583, 4.846, 18.092], [0.499, 3.041, 17.602], [6.508, 10.133, 22.096], [0.142, 8.387, 21.809], [1.891, 3.056, 15.89], [6.752, 6.694, 19.988], [4.678, 3.202, 15.027], [1.546, 6.631, 19.987], [9.174, 1.387, 23.2], [2.778, 8.337, 19.439], [0.143, 1.39, 21.81], [2.671, 4.882, 21.611], [1.256, 6.636, 22.093], [1.005, 9.872, 13.668], [1.5, 10.108, 19.905], [0.141, 4.886, 21.807], [8.666, 6.335, 15.934], [6.763, 10.099, 19.85], [3.632, 10.103, 15.495], [8.06, 7.294, 11.977], [7.614, 8.182, 15.82], [3.391, 7.818, 15.653], [0.005, 6.847, 17.237], [8.52, 4.667, 14.594], [1.918, 0.954, 15.002], [5.452, 8.49, 14.779], [6.873, 3.125, 20.042], [8.533, 1.33, 16.107], [1.734, 5.672, 12.78], [4.113, 3.051, 19.969], [1.658, 9.551, 11.591], [9.32, 3.496, 19.145], [7.273, 2.7, 14.788], [1.528, 8.45, 17.815], [1.516, 3.117, 19.823], [9.309, 10.125, 19.658]]}, "structure_after_r2SCAN": {"cell_angstrom": [10.5, 10.5, 29.0], "elements": "O O O O O Si Si Si Si O Si Si O O O O O O O O Si Si O O Si Si O O O O Si O O Si Si O O Si O O Si Si Si Si O Si O O O O O O Si Si O O O Si O O O O O Si O O O O O Si O O Hf O Hf Hf Hf Hf O O O O O O O O O O O Hf O O O O O O O O O O O O O O Hf Hf Hf O O O O O Hf Hf Hf O O O O O Hf Hf Hf Hf Hf Hf O Hf O Hf Hf O O O O O Hf Hf O O Hf O O O O O O O Lu Lu Y Y Y O O Y Y O Y O O O O O", "tags": "01101001111001001110010101100011110000111111101110000111000000000011100122111121112121122122212112121221121221212121121212212222112211112122211211111111111111111111", "positions_angstrom": [[1.5, 6.109, 8.709], [0.809, 7.689, 14.799], [8.812, 9.06, 14.264], [9.453, 1.032, 5.382], [0.099, 7.925, 12.304], [4.208, 8.184, 6.387], [9.647, 2.476, 6.177], [9.541, 6.845, 11.751], [5.194, 9.745, 14.539], [3.935, 9.295, 10.762], [7.553, 4.077, 9.651], [3.072, 6.487, 8.576], [7.533, 4.379, 8.078], [9.842, 5.443, 12.573], [8.498, 3.562, 5.764], [2.8, 2.696, 7.701], [2.172, 1.464, 9.98], [2.152, 3.783, 11.547], [5.518, 7.18, 11.59], [9.347, 2.106, 7.74], [7.524, 4.675, 6.492], [-0.054, 8.962, 14.232], [7.769, 8.031, 7.821], [2.493, 1.2, 12.488], [6.704, 9.218, 7.851], [0.338, 7.21, 9.034], [9.017, 3.491, 10.095], [3.265, 4.152, 5.617], [8.193, 6.123, 6.108], [9.105, 8.671, 5.581], [1.848, 2.232, 11.45], [5.595, 2.8, 12.394], [9.209, 0.746, 9.885], [6.478, 2.022, 11.306], [9.963, 10.041, 5.894], [0.976, 9.902, 5.374], [5.645, 8.907, 6.666], [2.952, 1.328, 8.566], [5.911, 0.555, 10.995], [0.18, -0.391, 15.538], [6.821, 6.278, 11.88], [4.073, 7.689, 11.248], [9.285, 2.075, 10.85], [5.572, 2.212, 13.925], [9.918, 6.507, 10.186], [2.338, 2.895, 6.145], [8.023, 1.912, 11.884], [3.552, 6.679, 10.103], [7.078, 5.292, 10.592], [3.351, 7.867, 7.74], [0.69, 3.065, 6.012], [9.98, 10.101, 7.516], [4.397, 5.188, 6.255], [5.042, 10.235, 9.957], [5.917, 9.099, 9.246], [6.872, 5.599, 13.324], [5.934, 4.643, 6.052], [2.359, 10.478, 5.989], [3.961, 5.355, 7.824], [3.424, 9.337, 5.567], [2.252, 0.192, 7.621], [2.692, 1.472, 5.395], [4.458, 0.77, 8.83], [8.807, 7.499, 6.714], [10.143, 7.243, 7.577], [4.354, 6.725, 5.64], [0.966, 8.547, 9.625], [0.196, 2.046, 11.587], [6.52, 2.841, 9.913], [9.003, 0.622, 8.297], [7.481, 0.161, 7.868], [2.924, 7.664, 12.389], [3.84, 4.468, 22.566], [4.99, 2.717, 22.99], [8.088, 7.964, 18.769], [7.973, 4.588, 18.904], [3.07, 4.189, 15.528], [0.2, 9.709, 17.644], [10.24, 2.727, 22.994], [9.222, 8.331, 17.049], [1.39, 4.607, 17.098], [4.398, 0.956, 17.373], [2.548, 2.725, 22.941], [9.144, 6.153, 18.533], [5.311, 4.468, 21.177], [3.939, 9.681, 19.116], [4.445, 5.916, 15.686], [5.31, 7.97, 21.174], [10.237, 9.726, 22.989], [5.395, 9.663, 17.681], [7.795, 9.724, 22.94], [7.837, 7.974, 20.983], [5.311, 0.972, 21.172], [9.513, 2.823, 15.568], [2.546, 9.722, 22.937], [1.612, 0.908, 17.261], [9.579, 0.941, 17.364], [2.59, 0.977, 20.982], [6.993, 1.202, 17.373], [2.588, 7.976, 20.977], [3.994, 4.106, 17.346], [4.987, 9.72, 22.987], [4.985, 6.218, 22.989], [5.404, 0.598, 13.671], [5.294, 6.144, 17.513], [1.176, 9.727, 21.464], [2.874, 0.961, 18.88], [7.839, 4.473, 20.985], [10.236, 6.223, 22.99], [2.328, 5.522, 14.26], [7.794, 6.227, 22.94], [6.683, 7.69, 17.212], [6.429, 2.721, 21.465], [8.267, 1.138, 18.903], [1.179, 2.727, 21.466], [6.325, 9.869, 15.72], [3.935, 6.155, 18.951], [7.84, 0.976, 20.984], [4.182, 8.041, 17.219], [7.797, 2.724, 22.942], [5.432, 2.662, 17.867], [3.838, 7.97, 22.563], [9.088, 7.973, 22.568], [2.59, 4.495, 18.894], [6.425, 6.22, 21.465], [9.092, 4.473, 22.569], [2.544, 6.225, 22.933], [3.843, 0.97, 22.565], [6.585, 4.44, 17.406], [0.375, 2.633, 17.111], [6.427, 9.722, 21.464], [0.06, 7.976, 21.178], [1.685, 2.746, 15.406], [6.673, 6.266, 19.342], [4.361, 2.834, 14.77], [1.48, 6.206, 19.359], [9.092, 0.976, 22.569], [2.765, 7.929, 18.862], [0.062, 0.979, 21.178], [2.589, 4.47, 20.98], [1.174, 6.224, 21.462], [0.753, 10.039, 13.287], [1.439, 9.759, 19.336], [0.06, 4.474, 21.176], [8.735, 5.968, 15.451], [6.673, 9.635, 19.2], [3.623, 9.751, 15.008], [8.03, 7.375, 11.84], [7.434, 7.647, 15.094], [3.241, 7.525, 14.95], [-0.005, 6.492, 16.722], [8.488, 4.293, 14.217], [2.017, 0.744, 14.707], [5.396, 8.211, 14.091], [6.78, 2.718, 19.399], [8.344, 0.848, 15.532], [1.587, 5.691, 12.328], [4.03, 2.646, 19.298], [1.573, 9.527, 11.422], [9.244, 3.055, 18.548], [7.018, 2.472, 14.595], [1.474, 8.059, 17.344], [1.434, 2.732, 19.156], [9.214, 9.731, 19.141]]}, "run_times": ["melt and quench of 2 cells with the learned potential PET-MAD, 64 runs (164 atoms): 2,551 to 5,134 s each on 4 vCPUs (AMD EPYC, Intel Xeon).", "r²SCAN relaxation, 128 runs (164 atoms): 140 to 786 s each on 16 vCPUs (AMD EPYC, Intel Xeon).", "HSE06 single point, 4 runs (164 atoms): 558 to 772 s each on 16 vCPUs (AMD EPYC)."]}